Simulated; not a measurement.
{"formula": "ZrTa4Nb5", "space_group": "P4/mmm", "property": "relaxed structure and formation energy", "method": {"name": "r²SCAN", "program": "dft", "known_error": "On alloys and other crystals with few anions or none in our tests, it missed measured formation enthalpies by 0.05 eV per atom and volumes by 1.5% on average. Its competing phases and elements may have used any of our builds. Put on one zero, their energies agreed within 0.13 meV per atom in nine of ten, but about one magnetic run in fifty ended in another state."}, "notes": ["A learned potential took the relaxation's first steps, and DFT finished it. No distortion of lower symmetry was looked for, except any that an order of spins or orbitals brings, so the crystal may be unstable against one.", "The values with spin–orbit coupling rest on a further run, with no atom moved. All the others leave it out.", "The hull is built from a list of measured and predicted phases of these elements, in the same method. Most of those were relaxed by a learned potential and then loosely by DFT, which in a few left the potential's cell as it was.", "In our tests the cohesive energies of 22 transition metals missed by 0.4 eV per atom on average, and a compound carries its elements' errors in proportion.", "The states at the Fermi level are averaged over about 0.1 eV.", "A label such as Ta1 counts that element's sites, in the structure's order.", "The formation energy is relative to ω-Zr (lower in r²SCAN than its usual form), bcc Ta and bcc Nb.", "Our list of phases has no other structure of this formula, so none was compared."], "values": {"formation_energy_eV_per_atom": 0.035, "energy_above_hull_meV_per_atom": 40, "cohesive_energy_eV_per_atom": 6.93, "band_gap_eV": 0.0, "states_at_fermi_level_per_eV_per_atom": 1.39, "unenhanced_sommerfeld_coefficient_mJ_per_K2_per_mol_of_atoms": 3.28, "density_g_per_cm3": 11.49, "volume_Å3_per_atom": 18.5, "magnetic_order": "none", "formation_energy_with_spin_orbit_eV_per_atom": 0.034, "band_gap_with_spin_orbit_eV": 0.0, "states_at_fermi_level_with_spin_orbit_per_eV_per_atom": 1.4, "dimensions_of_bonding": 3, "is_polar": false, "nearest_neighbours_Å": {"Ta–Nb": 2.83, "Zr–Nb": 3.0}, "neighbours": {"Zr": "8 Nb at 3.00 Å, 4 Zr at 3.32 Å and 2 Ta at 3.46 Å", "Ta1": "8 Nb (4 at 2.83 and 4 at 2.87 Å), 5 Ta at 3.32 Å and 1 Zr at 3.46 Å", "Ta2": "8 Nb (4 at 2.86 and 4 at 2.88 Å) and 6 Ta (1 at 3.27 and 5 at 3.32 Å)", "Nb1": "8 Ta at 2.86 Å and 6 Nb (2 at 3.30 and 4 at 3.32 Å)", "Nb2": "4 Ta at 2.83 Å, 4 Zr at 3.00 Å and 5 Nb (1 at 3.23 and 4 at 3.32 Å)", "Nb3": "8 Ta (4 at 2.87 and 4 at 2.88 Å) and 6 Nb (1 at 3.23, 1 at 3.30 and 4 at 3.32 Å)"}, "lowest_mixture_of_other_formulas": [{"formula": "Ta2Nb3", "space_group": "C2/m", "share_of_atoms": 0.833, "formation_energy_eV_per_atom": -0.005, "structure_is_by_analogy": true}, {"formula": "Zr", "share_of_atoms": 0.1}, {"formula": "Ta", "space_group": "P-42_1m", "share_of_atoms": 0.067, "formation_energy_eV_per_atom": -0.01, "lies_below_the_elements_reference": true, "structure_is_from": "the Materials Project"}], "energy_above_that_mixture_meV_per_atom": 40}, "structure": {"cell": {"a": 3.315, "c": 16.828}, "sites": [["Zr", "1a", 0, 0, 0], ["Ta", "2g", 0, 0, 0.2056], ["Ta", "2g", 0, 0, 0.4028], ["Nb", "1d", 0.5, 0.5, 0.5], ["Nb", "2h", 0.5, 0.5, 0.1117], ["Nb", "2h", 0.5, 0.5, 0.3037]], "relaxed_in": "r²SCAN", "before_relaxation": {"source": "a calculated one from the Alexandria database", "space_group": "P4/mmm", "cell": {"a": 3.329, "c": 16.854}, "sites": [["Zr", "1a", 0, 0, 0], ["Ta", "2g", 0, 0, 0.2051], ["Ta", "2g", 0, 0, 0.4026], ["Nb", "1d", 0.5, 0.5, 0.5], ["Nb", "2h", 0.5, 0.5, 0.1109], ["Nb", "2h", 0.5, 0.5, 0.3037]]}}, "notes_on_the_results": {"notes": ["No lower state came from starting with parallel or opposed spins."]}, "run_times": {"relaxation_and_ground_state": ["The learned potential PET-MAD, first guess at the structure, which DFT may not use (10 atoms): 11 s on 4 vCPUs (AMD EPYC).", "r²SCAN single point, 19 runs (10 atoms): from 12 s (256 k-points, light settings) to 34 s (256 k-points, spin-polarised, light settings) on 4 vCPUs (AMD EPYC), summing to 6.5 min.", "r²SCAN single point, 2 runs (20 atoms, 128 k-points, spin-polarised, light settings): 16 s each on 16 vCPUs (AMD EPYC).", "r²SCAN relaxation, 2 runs (10 atoms): 10 s (484 k-points, 3 steps) and 11 s (256 k-points, 5 steps) on 16 vCPUs (AMD EPYC).", "r²SCAN single point with band energies (10 atoms, 288 k-points, bands at 141 k-points): 10 s on 16 vCPUs (AMD EPYC).", "r²SCAN single point with density of states (10 atoms, 98 k-points, 784-point k-mesh for the density of states): 23 s on 4 vCPUs (AMD EPYC).", "r²SCAN+SOC single point with density of states (10 atoms, 98 k-points, 784-point k-mesh for the density of states): 25 s on 16 vCPUs (AMD EPYC).", "Together these used 52 vCPU-minutes."]}}